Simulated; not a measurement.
{"property": "core-level binding energies and their shifts (XPS)", "surface": "Mo(110), with half a layer of O in threefold hollows (2×1)", "species": "N2O (nitrous oxide), adsorbed whole. 2 of its N are each bonded to 2 Mo of the surface; its O is bonded to 1 Mo of the surface.", "structure_from": "r²SCAN+rVV10 in our DFT code relaxed it, after a search with a learned potential. It's the lowest structure found in which the adsorbate stays whole, but the search also met a lower product of a reaction. In that functional it lies at -1.10 eV from the clean slab and the free adsorbate.", "series": ["Core levels after adsorption of oxidants on Mo(110), with half a layer of O in threefold hollows (2×1), changing the oxidant", "Core levels after adsorption of N2O on metals with adsorbed O, changing the metal, with its usual cover of O", "Core levels after adsorption of N2O on the metals, nitrides and oxides that meet in selective deposition, changing the surface"], "slab": "The slab was cut from the bulk crystal, with 4 atomic layers. The lowest 2 are held at the bulk's places. Here its cell has 64 Mo, 9 O and 2 N in all, on 1.12 nm², which makes 0.89 of the added species per nm². The pattern of O is borrowed from W(110).", "definition": "A binding energy is the energy that takes one electron out of that atom's core shell, with the other electrons relaxed and the nuclei held, as in the main line of an X-ray photoelectron spectrum (XPS). It counts from the Fermi level. For a shift from a gas, the clean face's work function is added. A shift is this line less the other, so that a positive one is a higher binding energy. Its initial-state part is the change in the depth of the shell's Kohn–Sham level without a hole, and its final-state part is the rest, which is negative where the hole is better screened. Satellites, multiplets and vibrations are left out.", "method": "Plane-wave PAW DFT in VASP 6.6.1, in r²SCAN, RPBE and PBEsol, all on that one structure, with a cutoff of 450 eV, real-space projectors, Gaussian smearing of 0.15 eV, a Γ-centred 3×3 mesh, and the Coulomb kernel cut off across the vacuum. The PAW files are Mo_sv, O and N_GW. Each energy is the difference of two self-consistent total energies, with and without the hole (ΔSCF). The hole is spherical and has no spin, and the rest of the core is frozen. The runs have no spin. The electron goes to the Fermi level. Our own classical correction, for a charge and its mirror image with the calculated dipole, takes out the repulsion of the hole's periodic images. Charges are Bader's, from critic2, and count the hole's own. They're only a rough guide to a shift, since a hole makes its atom's basin swell, and the border between two atoms of one element moves easily. So a species' gain of Bader electrons overstates what the hole draws from the slab, most of all where its atom is bonded to the surface. A bond here is a distance within about 0.4 Å of the sum of two covalent radii.", "scale": "The calculation gives only differences, so each functional is made to match one measured line of each element, which no shift depends on: O 1s at 539.9 eV in H2O gas (as given by Ozaki et al., 2016); N 1s at 405.52 eV in NH3 gas (as given by Jana and Herbert, 2023); Mo 3d5/2 at 227.9 eV from the Fermi level in molybdenum (as given by the X-Ray Data Booklet).", "known_errors": "Our lab check was on faces of metals, clean and with atoms or small molecules. r²SCAN missed 19 measured shifts of the substrate's own top atoms by 0.07 eV on average, or 20% of their mean size (RPBE by 0.06 eV and PBEsol by 0.06 eV), and by 0.1 at most, and had the right sign in 15 of the 15 of 0.2 eV or more. It missed 34 binding energies by 0.20 eV on average, or 0.05% (RPBE by 0.26 eV and PBEsol by 0.27 eV), and by 0.7 at most. In a change of those from one species or surface to another it missed by 0.29 eV, or 23% of the changes' mean size. That met our own marks. On the molecules by which we chose the PAW files, r²SCAN's shifts differed on average from those of all-electron PySCF, whose whole core relaxes, by 0.03 eV for O (2%; 8 molecules; 0.05 eV in the final-state part alone), 0.04 eV for N (1%; 8 molecules; 0.02 eV in the final-state part alone) and 0.17 eV for Mo (3%; 4 molecules; 0.04 eV in the final-state part alone). In tests on Al, Cu or Ru, a line moved by 0.02 eV on average and 0.07 at most with the holes twice as far apart, at the same coverage (6 holes, in PBEsol); by 0.01 eV on average and 0.02 at most with a finer k-mesh (6 holes, in PBEsol); by 0.04 eV on average and 0.14 at most with a cutoff of 600 eV and exact projectors (6 holes, in r²SCAN). At the top of a tall species the holes' distance moved one by 0.11 eV. No thicker slab of a metal was tested. No shift of a surface species from a free molecule was checked against measurements, and such a one also has the error of the face's vacuum level. The lines are for this coverage, and include the field of the species in the other cells. In three PBEsol tests outside metals, a quarter of the coverage moved a line by 0.14 to 0.37 eV, or 14 to 27% of the species' change to the vacuum level. A line also depends on its structure: bonds 0.02 Å shorter moved one molecule's Hf 4f by 0.22 eV.", "substrate": {"about": "Its own lines are of a hole in a supercell of 64 atoms of the bulk crystal, at the slab's calculated lattice. The scales' crystals have lattices of their own, so even a pure metal's line can differ a little from the one that sets its scale.", "binding_energy_eV": {"Mo 3d5/2": {"r²SCAN": 227.9, "RPBE": 227.9, "PBEsol": 227.9}}, "clean_face's_work_function_eV": {"r²SCAN": 5.09, "RPBE": 4.9, "PBEsol": 5.16}, "work_function_with_the_species_in_r²SCAN_eV": 5.55}, "lines": [{"line": "O 1s", "atom": "O1", "which_is": "O in N2O, bonded to N, and to Mo of the surface", "atoms_like_it_with_itself": 1, "bond_lengths_ang": {"N": [1.31], "surface Mo": [2.15]}, "height_over_the_clean_face's_outermost_heavy_atom_ang": 1.1, "binding_energy_eV": {"r²SCAN": 530.85, "RPBE": 530.9, "PBEsol": 531.06}, "shifts": [{"from": "free N2O's O bonded to N", "eV": {"r²SCAN": -5.86, "RPBE": -5.84, "PBEsol": -5.61}, "initial-state_part_in_r²SCAN_eV": -1.04, "final-state_part_in_r²SCAN_eV": -4.82}], "in_r²SCAN": {"bader_charge_without_and_with_the_hole_e": [-0.54, -0.42], "species'_gain_of_bader_electrons_with_the_hole": 0.8, "correction_for_the_hole's_images_already_included_eV": -0.01}}, {"line": "N 1s", "atom": "N2", "which_is": "N in N2O, bonded to O and N, and to 2 Mo of the surface", "atoms_like_it_with_itself": 1, "bond_lengths_ang": {"O": [1.31], "N": [1.33], "surface Mo": [2.05, 2.3]}, "height_over_the_clean_face's_outermost_heavy_atom_ang": 0.4, "binding_energy_eV": {"r²SCAN": 400.51, "RPBE": 400.49, "PBEsol": 400.69}, "shifts": [{"from": "free N2O's N bonded to N and O", "eV": {"r²SCAN": -7.0, "RPBE": -6.8, "PBEsol": -6.55}, "initial-state_part_in_r²SCAN_eV": -1.38, "final-state_part_in_r²SCAN_eV": -5.62}], "in_r²SCAN": {"bader_charge_without_and_with_the_hole_e": [-0.16, -0.46], "species'_gain_of_bader_electrons_with_the_hole": 0.94, "correction_for_the_hole's_images_already_included_eV": 0.0}}, {"line": "N 1s", "atom": "N3", "which_is": "N in N2O, bonded to N, and to 2 Mo of the surface", "atoms_like_it_with_itself": 1, "bond_lengths_ang": {"N": [1.33], "surface Mo": [2.07, 2.08]}, "height_over_the_clean_face's_outermost_heavy_atom_ang": 0.4, "binding_energy_eV": {"r²SCAN": 397.2, "RPBE": 397.28, "PBEsol": 397.48}, "shifts": [{"from": "free N2O's N bonded to N", "eV": {"r²SCAN": -6.22, "RPBE": -6.09, "PBEsol": -5.83}, "initial-state_part_in_r²SCAN_eV": -0.97, "final-state_part_in_r²SCAN_eV": -5.25}], "in_r²SCAN": {"bader_charge_without_and_with_the_hole_e": [-0.61, -0.75], "species'_gain_of_bader_electrons_with_the_hole": 0.91, "correction_for_the_hole's_images_already_included_eV": 0.0}}, {"line": "Mo 3d5/2", "atom": "Mo4", "which_is": "surface Mo bonded to 2 O and 10 Mo, and to O and N of the species", "atoms_like_it_with_itself": 1, "bond_lengths_ang": {"O": [2.02, 2.14], "Mo": "2.67 to 3.33", "species O": [2.15], "species N": [2.3]}, "height_over_the_clean_face's_outermost_heavy_atom_ang": -0.9, "binding_energy_eV": {"r²SCAN": 228.57, "RPBE": 228.51, "PBEsol": 228.52}, "shifts": [{"from": "the substrate's own line", "eV": {"r²SCAN": 0.68, "RPBE": 0.62, "PBEsol": 0.62}, "initial-state_part_in_r²SCAN_eV": 0.82, "final-state_part_in_r²SCAN_eV": -0.14}], "in_r²SCAN": {"bader_charge_without_and_with_the_hole_e": [0.93, 0.47], "correction_for_the_hole's_images_already_included_eV": 0.0}}, {"line": "Mo 3d5/2", "atom": "Mo5", "which_is": "surface Mo bonded to 2 O and 10 Mo, and to N of the species", "atoms_like_it_with_itself": 1, "bond_lengths_ang": {"O": [2.04, 2.05], "Mo": "2.68 to 3.50", "species N": [2.08]}, "height_over_the_clean_face's_outermost_heavy_atom_ang": -1.0, "binding_energy_eV": {"r²SCAN": 228.45, "RPBE": 228.39, "PBEsol": 228.38}, "shifts": [{"from": "the substrate's own line", "eV": {"r²SCAN": 0.55, "RPBE": 0.49, "PBEsol": 0.48}, "initial-state_part_in_r²SCAN_eV": 0.67, "final-state_part_in_r²SCAN_eV": -0.12}], "in_r²SCAN": {"bader_charge_without_and_with_the_hole_e": [0.91, 0.44], "correction_for_the_hole's_images_already_included_eV": 0.0}}, {"line": "Mo 3d5/2", "atom": "Mo6", "which_is": "surface Mo bonded to O and 10 Mo, and to N of the species", "atoms_like_it_with_itself": 2, "bond_lengths_ang": {"O": [2.04], "Mo": "2.54 to 3.50", "species N": [2.05]}, "height_over_the_clean_face's_outermost_heavy_atom_ang": -1.2, "binding_energy_eV": {"r²SCAN": 228.05, "RPBE": 228.01, "PBEsol": 228.0}, "shifts": [{"from": "the substrate's own line", "eV": {"r²SCAN": 0.16, "RPBE": 0.11, "PBEsol": 0.1}, "initial-state_part_in_r²SCAN_eV": 0.27, "final-state_part_in_r²SCAN_eV": -0.11}], "in_r²SCAN": {"bader_charge_without_and_with_the_hole_e": [0.62, 0.18], "range_of_the_like_atoms'_initial-state_shifts_from_this_one_eV": [0.0, 0.06], "correction_for_the_hole's_images_already_included_eV": 0.0}}], "agreement_of_the_functionals": {"shifts_whose_sign_they_agree_on": 6, "shifts_whose_sign_they_disagree_on": 0, "their_mean_span": "0.21 eV, or 6% of the shifts' mean size"}, "clean_face's_top_atoms'_binding_energies_in_r²SCAN_eV": ["O bonded to 3 Mo, 0.0 Å deep: 530.12", "Mo bonded to 2 O and 10 Mo, 1.1 Å deep: 228.29", "Mo bonded to O and 10 Mo, 1.2 Å deep: 228.05", "Mo bonded to 14 Mo, 3.4 Å deep: 228.01"], "structure": {"about": "In Å, with z along the outward normal. The atoms with lines are numbered, and the rest of the species and the slab's nearest atoms follow.", "cell_ang": [[10.891, 0.0, 0.0], [-3.63, 10.268, 0.0], [0.0, 0.0, 19.0]], "atoms": ["O1 0.00 0.00 0.00", "N2 0.94 -0.55 -0.73", "N3 1.25 -1.84 -0.64", "Mo4 -0.84 0.21 -1.97", "Mo5 -0.08 -2.44 -2.13", "Mo6 1.79 0.51 -2.27", "O -2.38 1.15 -1.06", "O -0.55 -4.12 -1.06", "O 3.26 1.23 -1.05", "O -1.59 -1.58 -1.05", "Mo 2.60 -2.32 -2.14", "Mo 0.84 2.86 -2.24", "Mo 2.76 1.57 -4.48", "Mo 0.90 -4.96 -2.21", "Mo -1.78 2.75 -2.19", "Mo -0.93 -3.62 -4.44", "Mo 0.88 -1.04 -4.40", "Mo -2.87 -2.28 -2.31", "Mo 4.58 0.21 -2.21", "O 4.07 -1.38 -1.07", "Mo -3.72 0.31 -2.29", "Mo -1.82 -1.06 -4.40", "Mo -0.02 1.51 -4.44", "Mo 3.67 2.81 -2.23", "Mo -1.94 -4.82 -2.30", "Mo 1.78 -3.60 -4.45", "Mo 3.61 -1.03 -4.39", "Mo -2.71 1.50 -4.41", "O 2.22 3.73 -1.09"]}, "run_times": ["the ground state of a slab in VASP, in PBEsol and then RPBE and then r²SCAN (75 atoms): 1,998 s on 16 vCPUs (AMD EPYC).", "a core hole of a slab in VASP, in PBEsol and then RPBE and then r²SCAN, 6 runs (75 atoms): 2,366 to 3,228 s each on 16 vCPUs (AMD EPYC, Intel Xeon)."]}